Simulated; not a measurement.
{"formula": "BaSb2Se4", "space_group": "P2_1/c", "property": "point defect", "of": {"defect": "interstitial Sb"}, "method": {"name": "r²SCAN+rVV10 supercell at one k-point, searched from several starting structures in PBEsol, corrected for its size, and set against HSE06's band edges", "program": "VASP 6.6.1, with our DFT code for the band edges and the permittivity, and pydefect 0.10.1 for the correction"}, "notes": ["Charges from +3 to −1 were calculated, in a supercell of 112 atoms whose images lie 12.5 Å apart. There, at one mean-value k-point, away from Γ, VASP relaxed 19 defect structures with PBEsol, and then, with r²SCAN+rVV10, the best at each charge that the defect held. A relaxation stops, often at its first step in the second functional, once it is predicted to gain under 4 meV more in the first or 8 meV in the second, and that gain is counted. One that runs out of steps may have up to 50 meV left. The size correction (after Kumagai and Oba) uses a static permittivity of 17 to 50 by axis.", "Each charge's spin was chosen at a k-point that splits degenerate levels, and in PBEsol unless another came close there, so a higher one may be the true one. Only its likeliest places were calculated, so a lower one may have been missed. Only the nearest neighbours are listed, so longer bonds may be left out.", "The remaining notes are on the crystal's structure and ground state.", "The gap in r²SCAN+rVV10 is typically 20 to 30% too narrow, by our tests."], "caution": "Some of these results are doubtful; see the notes after them.", "structure": {"cell": {"a": 8.572, "b": 20.863, "c": 12.495, "beta": 132.21}, "sites": [["Ba", "4e", 0.1572, 0.1913, 0.1053], ["Ba", "4e", 0.3378, 0.7039, 0.8951], ["Sb", "4e", 0.0106, 0.5058, 0.3551], ["Sb", "4e", 0.1611, 0.6224, 0.1422], ["Sb", "4e", 0.3773, 0.1108, 0.882], ["Sb", "4e", 0.3956, 0.0347, 0.5936], ["Se", "4e", 0.0168, 0.0362, 0.6654], ["Se", "4e", 0.1906, 0.6454, 0.3595], ["Se", "4e", 0.2017, 0.2172, 0.8564], ["Se", "4e", 0.2321, 0.1553, 0.5717], ["Se", "4e", 0.2343, 0.5879, 0.6787], ["Se", "4e", 0.3174, 0.7301, 0.1461], ["Se", "4e", 0.3643, 0.0584, 0.0695], ["Se", "4e", 0.3978, 0.0758, 0.3967]], "relaxed_in": "r²SCAN+rVV10", "starting_structure": "a measured one from the Crystallography Open Database"}, "values": {"host_band_gap_eV": 1.64, "stable_charges": [3, 1, -1], "further_charges_may_be_stable": true, "transition_levels": [{"charges": "+3/+1", "above_valence_band_eV": 0.68, "below_conduction_band_eV": 0.96}, {"charges": "+1/-1", "above_valence_band_eV": 1.02, "below_conduction_band_eV": 0.63}], "formation_energy_with_fermi_level_at_valence_band_top_eV": {"+3": -0.3, "+2": 0.53, "+1": 1.07, "0": 2.15, "-1": 3.1}, "formation_energy_with_fermi_level_in_mid_gap_eV": 1.89, "growth_for_these_energies": {"favours_the_defect": "most", "chemical_potentials_from_elements_at_0_K_eV": {"Sb": 0.0}, "in_equilibrium_with": ["elemental Sb"]}, "opposite_growth": {"chemical_potentials_from_elements_at_0_K_eV": {"Sb": -0.77}, "in_equilibrium_with": ["elemental Se", "solid BaSe₃ from the Materials Project"], "adds_to_formation_energy_eV": 0.77}, "capture_of_a_carrier": {"charge_before": 2, "captures": "hole", "zero_phonon_line_eV": 0.83, "relaxation_energy_eV": 0.56, "mean_phonon_energy_meV": 11, "huang_rhys_factor": 49.6, "classical_barrier_to_nonradiative_capture_eV": 0.03, "emission_peak_if_radiative_eV": null, "emission_width_at_300_K_eV": null}}, "ground_state": {"method": "r²SCAN+rVV10", "program": "our DFT code", "energy_above_hull_meV_per_atom": 0, "magnetic_order": "none"}, "notes_on_the_results": {"notes": ["Aligned by the mean electrostatic potential, HSE06's valence-band top lies 0.21 eV below r²SCAN+rVV10's, and its conduction-band bottom 0.16 eV above r²SCAN+rVV10's, whose gap is 1.27 eV with the supercell's settings. These values leave out spin–orbit coupling, which narrows the ground state's gap by 0.07 eV. Unless it is said below, a deep level stays put while those edges move, so its depth changes by that edge's shift.", "The level (+3/+1) takes more than one electron at once (negative U), and there the charge +2 lies 0.15 eV higher. The level (+1/−1) takes more than one electron at once, but there the charge 0 lies 0.07 eV higher, so near that a negative U isn't shown.", "At a charge of +3, it has 3 Se at 2.56 to 2.68 Å, and one Sb atom has moved 1.0 Å away from it. At a charge of +1, it has 2 Se at 2.62 Å and 2 Sb at 2.89 to 3.02 Å, and one Sb atom has moved 1.4 Å away from it. At a charge of −1, it has 2 Se at 2.60 to 2.67 Å and 2 Sb at 2.93 to 3.08 Å, and one Se atom has moved 1.3 Å away from it.", "At a charge of +2 the defect can capture a hole from the valence-band top, which frees 0.83 eV. The atoms then move, by 12.1 amu^½ Å in mass-weighted distance, and give 0.56 eV to phonons, so the emission peaks at 0.27 eV. Of that relaxation, 0.08 eV is the correction for the cell's size, mostly for the ions' polarisation beyond it. The motion and its forces are only those within the cell. By the forces that set off that motion, the phonons' mean energy is 11 meV, and so the Huang–Rhys factor is 50. That makes the band 0.19 eV wide at half its height in the cold, and 0.40 eV at 300 K. The two states' parabolas cross 0.03 eV up, which is the classical barrier to capture without light. Any error in HSE06's gap passes into these energies. This capture is at the level (+3/+2), 0.83 eV above the valence-band top and 0.81 eV below the conduction-band bottom. That isn't among the levels above, since the state at a charge of +2 misses being stable by 0.15 eV where it comes nearest. In that state, with one unpaired electron and 62% of the atoms' spin on one Sb and two Se, it has 3 Se at 2.59 to 3.16 Å and 1 Sb at 2.96 Å, and one Se atom has moved 0.8 Å away from it. Stiff modes rule the phonons' mean energy, so the Huang–Rhys factor is a lower bound. By these energies so much of what the capture frees goes to phonons that it would hardly give light, so its peak and width are only for information. In our tests in GaN, this method's emission peaks were 0.15 to 0.9 eV too low.", "The search stops at a charge of +3, though the defect has more electrons to lose. So a level may be missing, and the formation energy too high where the Fermi level is low.", "With the Fermi level less than 0.10 eV above the valence-band top its energy is below zero, so it would form until it had pushed the Fermi level back."], "on_the_method": {"known_error": "This sort of defect wasn't checked systematically, but donors' levels deeper than 0.1 eV were 0.4 eV from measured ones on average, and anion vacancies' 0.6 eV; formation energies were 0.5 eV off for Schottky and Frenkel pairs, nearly all in halides, and a like calculation of neutral oxygen vacancies was 0.8 eV off."}}, "run_times": {"this_property": ["Our DFT code, r²SCAN single point, 2 runs (56 atoms): 21 s (8 k-points) and 43 s (24 k-points) on 16 vCPUs (AMD EPYC).", "Our DFT code, r²SCAN single point with band energies, 6 runs (56 atoms, 8 k-points): from 32 s (bands at 11 k-points) to 1.9 min (bands at 53 k-points) on 16 vCPUs (AMD EPYC), summing to 7.0 min.", "Our DFT code, r²SCAN single point with band energies (56 atoms, 16 k-points, bands at 4 k-points): 3.2 min on 4 vCPUs (Intel Xeon).", "Our DFT code, HSE06 single point with band energies (56 atoms, 4 k-points, bands at 3 k-points): 95 min on 32 vCPUs (Intel Xeon).", "Our DFT code, r²SCAN DFPT Γ-point phonons, permittivity and Born charges with their ground state (56 atoms, 12 k-points, further k-points of its own for the field's response): 17 min on 16 vCPUs (AMD EPYC).", "Our DFT code, r²SCAN DFPT Γ-point phonons with their ground state (56 atoms, 36 k-points): 32 s on one H100 GPU.", "pydefect, finite-size charge corrections, 23 runs: 2 to 4 s each on 4 vCPUs (AMD EPYC), summing to 65 s.", "Its runs, timed or not, include those on the perfect crystal, and any on an element, but not those behind its hull of competing phases."]}}